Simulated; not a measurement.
{"formula": "Ca2Hf7O16", "space_group": "R-3", "property": "Bader charges", "method": {"name": "r²SCAN, with Bader's analysis of the density", "program": "our DFT code", "known_error": "In our tests on over 100 crystals, our DFT code's and VASP's mean charges of an element differed by 0.01 e in the median, and by about 0.3 e at most, in perchlorates, where our DFT code's match a calculation with all the electrons."}, "notes": ["A Bader charge is not an oxidation state: in a salt it's usually smaller, and in an alloy it also counts how the atoms share the space.", "Our own script averages the atoms' charges, and gives any maximum of the density on a bond between two like atoms of a non-metal or metalloid to those atoms.", "The values leave out spin–orbit coupling.", "The remaining notes are on the crystal's structure and ground state.", "The gap in r²SCAN is typically 20 to 30% too narrow, by our tests."], "values": {"mean_charges_e": {"Ca": 1.63, "Hf": 2.72, "O": -1.39}, "mean_basin_volumes_Å3": {"Ca": 12.0, "Hf": 9.9, "O": 13.2}}, "structure": {"cell": {"a": 6.327, "c": 26.355}, "sites": [["Ca", "6c", 0, 0, 0.3333], ["Hf", "3a", 0, 0, 0], ["Hf", "18f", 0.0016, 0.3725, 0.8859], ["O", "6c", 0, 0, 0.238], ["O", "6c", 0, 0, 0.4263], ["O", "18f", 0.0077, 0.2882, 0.9596], ["O", "18f", 0.0135, 0.2877, 0.1361]], "relaxed_in": "r²SCAN", "starting_structure": "a calculated one from the Materials Project"}, "ground_state": {"method": "r²SCAN", "program": "our DFT code", "energy_above_hull_meV_per_atom": 3, "magnetic_order": "none"}, "run_times": {"this_property": ["Our DFT code, r²SCAN single point with Bader charges (25 atoms, 196 k-points): 17 s on 16 vCPUs (AMD EPYC)."]}}